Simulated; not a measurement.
{"material": "amorphous Hf₈₄Nb₁₆ oxide", "family": "optical oxide films and glasses", "design": {"base": "Hf", "second": "Nb", "second_percent": 16, "third": null, "third_percent": 0, "fourth": null, "fourth_percent": 0}, "nominal_atomic_percent": {"Hf": 27.27, "Nb": 5.19, "O": 67.53}, "method": "The learned potential PET-MAD-S 1.6 cooled 6 melts of about 101 atoms (starting temperature 4000 to 4400 K) at 88 to 96 K/ps, with its pressure corrected to DFT's, to 45% of their starting temperature, and then to 300 K in a few ps. r²SCAN+rVV10 then relaxed each glass's atoms and volume at 0 K. Springs kept the hot anions from pairing. So fast a quench leaves more disorder than a real glass has, and the composition may really crystallise or unmix. VASP then calculated the cells in r²SCAN+rVV10 at one k-point, without spin. A cell counts as relaxed if no force is over 0.15 eV/Å. A learned potential proposes how the ions follow a strain or a field, and directions in which it slides are pinned. That can leave one cell's modulus a fifth too high. The moduli are Voigt's averages, an upper bound. Neighbours are counted within 1.32 times the cation's usual distance to its three nearest anions, and their means are over the cations. The mean bond length averages each kind of bond's median. The formation energy is from the elements' crystals and molecules, whose runs had their own cutoff and k-meshes, with no correction. The electrons' responses are plain r²SCAN's. The spectrum is of independent electrons on a finer mesh, with the empty bands raised by HSE06's shift. Tauc's line is fitted where α is 30,000 to 200,000 per cm, and no gap is given where it ends well below the cells' lowest transitions. The index is at 633 nm, from ε∞ in a finite field, with that spectrum's dispersion.", "check_against_measurements": {"summary": "Against measurements on dense films and bulk glasses of oxides and oxynitrides, this method's mean error, and its root-mean-square error in a change, were: density 1% low and 5% (45 cases); Young's modulus 18% low and 21% (29 cases); index 1% high and 3% (34 cases); dielectric constant κ 3% low and 37% (76 cases); Tauc gap 13% low and 23% (31 cases, and 1 with no value). Over amorphous materials of all sorts, they were 1% high and 2% for 50 bond lengths, and 1% high and 13% for 53 coordination numbers. No formation energy or thermal conductivity was compared.", "properties": {"density": {"bar": "met", "least_change_taken_as_resolved": "12%"}, "Young's modulus": {"bar": "missed, with an error in a change of 21% (23% among films), against a bar of 11% and 64% for predicting no change", "least_change_taken_as_resolved": "26%"}, "refractive index": {"bar": "missed, with an error in a change of 4.1% among films, against a bar of 3.5% and 19% for predicting no change", "least_change_taken_as_resolved": "7%"}, "dielectric constant κ": {"bar": "missed, with an error in a change of 37% (45% among films), against a bar of 15% and 90% for predicting no change", "least_change_taken_as_resolved": "57%"}, "Tauc gap": {"bar": "missed, with an error in a change of 23%, against a bar of 9% and 39% for predicting no change", "least_change_taken_as_resolved": "26%"}, "mean bond length": {"bar": "missed, with an error in a change of 2.7% among films, against a bar of 2% and 22% for predicting no change", "least_change_taken_as_resolved": "4%"}, "mean coordination number": {"bar": "missed, with an error in a change of 13% (15% among films), against a bar of 10% and 69% for predicting no change", "least_change_taken_as_resolved": "17%"}}}, "density_g_per_cm3": {"mean": 8.621, "standard_error": 0.056, "cells": 6}, "youngs_modulus_gpa": {"mean": 144.447, "standard_error": 8.147, "cells": 6}, "refractive_index": {"mean": 2.131, "standard_error": 0.011, "cells": 4}, "static_dielectric_constant": {"mean": 20.075, "standard_error": 0.642, "cells": 4}, "tauc_gap_ev": {"mean": 4.369, "standard_error": 0.087, "cells": 4}, "mean_coordination": {"mean": 6.352, "standard_error": 0.072, "cells": 6}, "mean_bond_length_angstrom": {"mean": 2.092, "standard_error": 0.002, "cells": 6}, "formation_energy_ev_per_atom": {"mean": -3.572, "standard_error": 0.014, "cells": 6}, "reuss_lower_bound_on_youngs_modulus_gpa": 127.957, "neighbours": {"Hf": {"O": {"number": 6.445, "median_distance_angstrom": 2.11}}, "Nb": {"O": {"number": 5.875, "median_distance_angstrom": 1.992}}, "O": {"Hf": {"number": 2.591, "median_distance_angstrom": 2.11}, "Nb": {"number": 0.461, "median_distance_angstrom": 1.992}}}, "spectrum": {"note": "Near and below the gap it includes the defect states that so fast a quench leaves.", "photon_energy_ev": [3.4, 3.9, 4.4, 4.9, 5.4, 5.9, 6.4, 6.9, 7.4], "epsilon_2": [0.0, 0.0, 0.032, 0.26, 0.865, 1.58, 2.36, 3.309, 4.425]}, "notes_on_the_results": {"remarks": ["HSE06's highest filled and lowest empty levels at Γ, which may be a defect's, lie 4.33, 4.37, 4.26, 4.58 eV apart in the cells. It puts the six levels on each side of the gap 1.11 eV further apart, on average, than r²SCAN does.", "Tauc's line is fitted to the cells' mean r²SCAN spectrum of independent electrons, raised by that much, where α is 30,000 to 200,000 cm⁻¹. α first reaches 10,000 cm⁻¹ at 4.65 eV and 100,000 cm⁻¹ at 5.45 eV.", "The cells' own indices are 2.144, 2.108, 2.154, 2.115, and those cells' mean density is 8.643 g/cm³."]}, "run_times": ["melt and quench on the learned potential PET-MAD-S 1.6 (with VASP's single points, to correct its pressure), 6 runs (98 to 102 atoms): 9,328 to 10,134 s each on 4 vCPUs (AMD EPYC).", "r²SCAN+rVV10 relaxation in VASP, 6 runs (98 to 102 atoms): 496 to 1,177 s each on 16 vCPUs (AMD EPYC).", "r²SCAN response to a field in VASP, 4 runs (98 to 102 atoms): 1,554 to 3,325 s each on 16 vCPUs (AMD EPYC).", "r²SCAN+rVV10 force constants in VASP, 4 runs (98 to 102 atoms): 588 to 1,152 s each on 16 vCPUs (AMD EPYC).", "r²SCAN+rVV10 elastic constants in VASP, 6 runs (98 to 102 atoms): 1,010 to 1,857 s each on 16 vCPUs (AMD EPYC, Intel Xeon).", "HSE06 levels in VASP, 4 runs (98 to 102 atoms): 216 to 366 s each on 16 vCPUs (AMD EPYC, Intel Xeon).", "r²SCAN optical spectrum in VASP, 4 runs (98 to 102 atoms): 672 to 1,211 s each on 16 vCPUs (AMD EPYC, Intel Xeon)."]}